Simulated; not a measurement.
{"formula": "Hf2Zr2C3", "space_group": "C2/m", "property": "orbital make-up of the electronic states", "method": {"name": "r²SCAN, with Löwdin's projections of the states", "program": "our DFT code", "known_error": "In our tests on 61 crystals, our DFT code and VASP agreed within 0.05 eV on a centre and 1 point on a share nine times in ten, but another choice of orbitals often changes a share by 10 to 60% of itself, and typically moves a centre by 0.1 eV, or by 0.3 for an early metal's d and 0.7 for a metal's p."}, "notes": ["Our DFT code projects the states on free atoms' orbitals, made orthogonal by Löwdin's method, and our own script averages over energy, so counts and shares are approximate.", "A shell's centre is the mean energy of the middle 80% of its filled states, over all its element's atoms, and its marks are the means around their 10% and 90% points. Its count includes its share of the bonds, so a formally empty shell has one too.", "Energies are from the Fermi level, and states are counted down to −17 eV. A shell may have gaps between its marks, so its centre is a mean and needn't be a level. Weight in a distant band can pull a mark far out, and the centre too.", "Densities of states are of both spins, and are converged to about 5%, except beside narrow peaks and in dips. Those at the Fermi level are averaged over about 0.1 eV, so beside a steep edge they take in its tail.", "The rest of the states lies in shells that aren't named, such as most elements' outer s, or in no orbital, as between the atoms. Most metals' empty p shells aren't projected on, so their neighbours' counts and shares take in part of that weight.", "These states are calculated without spin–orbit coupling, which would split Hf 5d."], "values": {"filled_shells": {"Hf 5d": {"electrons_per_atom": 2.8, "centre_eV": null, "lower_mark_eV": null, "upper_mark_eV": -0.7}, "Zr 4d": {"electrons_per_atom": 2.8, "centre_eV": null, "lower_mark_eV": null, "upper_mark_eV": -0.7}, "C 2p": {"electrons_per_atom": 3.3, "centre_eV": -3.1, "lower_mark_eV": -4.8, "upper_mark_eV": -1.8}}, "states_at_the_fermi_level_per_eV_per_atom": 0.3, "mean_states_per_eV_per_atom_in_ranges_from_the_fermi_level": {"−1.5 to 0 eV": 0.38, "−0.3 to 0 eV": 0.28, "0 to 0.3 eV": 0.32, "0 to 1.5 eV": 0.32}, "shares_at_the_fermi_level_percent": {"Hf 5d": 42, "Zr 4d": 41, "C 2p": 13, "the rest": 4}, "states_at_the_fermi_level_per_eV_per_atom_of_its_element": {"Hf 5d": 0.44, "Zr 4d": 0.43, "C 2p": 0.092}}, "structure": {"cell": {"a": 10.983, "b": 3.335, "c": 5.704, "beta": 100.93}, "sites": [["Hf", "4i", 0.1347, 0, 0.3637], ["Zr", "4i", 0.3759, 0, 0.118], ["C", "2a", 0, 0, 0], ["C", "4i", 0.2521, 0, 0.7438]], "relaxed_in": "r²SCAN", "starting_structure": "a calculated one from the Alexandria database"}, "ground_state": {"method": "r²SCAN", "program": "our DFT code", "energy_above_hull_meV_per_atom": 18, "magnetic_order": "none"}, "notes_on_the_results": {"notes": ["Part of Hf 5d lies far down, among the s bands, which pull its lower mark down to −8.7 eV, and can pull its centre too, which comes out at −3.00 eV, so neither is given as a value.", "Part of Zr 4d lies far down, among the s bands, which pull its lower mark down to −8.3 eV, and can pull its centre too, which comes out at −2.94 eV, so neither is given as a value.", "Within 1.5 eV of the Fermi level the density of states, per eV and atom and averaged over about 0.1 eV, is highest (0.73) at −1.15 eV. It stays above half of that from −1.38 to −0.88 eV. Within 1.5 eV of the Fermi level it is lowest (0.17) at the lower end of that range."]}, "run_times": {"this_property": ["Our DFT code, r²SCAN single point with density of states (7 atoms, 847 k-points, 5,292-point k-mesh for the density of states): 41 s on 16 vCPUs (AMD EPYC)."]}}